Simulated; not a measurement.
{"formula": "Zn5Se4S", "space_group": "R3m", "property": "point defect", "of": {"defect": "interstitial S"}, "method": {"name": "HSE06 supercell at one k-point, with the atoms held where r²SCAN left them after a search in PBEsol, and corrected for its size", "program": "VASP 6.6.1, with our DFT code for the band gap and the permittivities, and pydefect 0.10.1 for the correction", "known_error": "This sort of defect wasn't checked systematically, but donors' levels deeper than 0.1 eV were 0.3 eV from measured ones on average, and anion vacancies' 0.5 eV."}, "notes": ["Charges from +2 to −2 were calculated, in a supercell of 70 atoms whose images lie 10.5 Å apart. There, at one mean-value k-point, away from Γ, VASP relaxed 16 defect structures with PBEsol, and then, with r²SCAN, the best at each charge that the defect held. A relaxation stops, often at its first step in the second functional, once it is predicted to gain under 4 meV more in the first or 8 meV in the second, and that gain is counted. One that runs out of steps may have up to 50 meV left. The size correction (after Kumagai and Oba) uses a static permittivity of 9.3 to 9.4 by axis.", "Only its likeliest places were calculated, so a lower one may have been missed. Only the nearest neighbours are listed, so longer bonds may be left out.", "The remaining notes are on the crystal's structure and ground state.", "The gap in r²SCAN is typically 20 to 30% too narrow, by our tests."], "caution": "Some of these results are doubtful; see the notes after them.", "values": {"host_band_gap_eV": 2.45, "stable_charges": [0], "transition_levels": []}, "structure": {"cell": {"a": 3.967, "c": 48.6}, "sites": [["Zn", "3a", 0, 0, 0], ["Zn", "3a", 0, 0, 0.1978], ["Zn", "3a", 0, 0, 0.3956], ["Zn", "3a", 0, 0, 0.5988], ["Zn", "3a", 0, 0, 0.7968], ["Se", "3a", 0, 0, 0.1474], ["Se", "3a", 0, 0, 0.5484], ["Se", "3a", 0, 0, 0.7464], ["Se", "3a", 0, 0, 0.9495], ["S", "3a", 0, 0, 0.3476]], "relaxed_in": "r²SCAN", "starting_structure": "a calculated one from the Materials Project"}, "ground_state": {"method": "r²SCAN", "program": "our DFT code", "energy_above_hull_meV_per_atom": 8, "magnetic_order": "none"}, "repeats": [{"of": "the study of a defect in HSE06", "report": ["Our DFT code repeated one HSE06 run for each charge that counts, on the structure that was picked from VASP's runs, with its own PAW files. Counting from the valence-band top, it has no level in the gap. VASP's values are in brackets. The gap, the step from the supercell's k-point to the true valence-band top and the permittivity weren't repeated. Our DFT code's orbitals weren't examined, so VASP's runs decide which states count.", "VASP finds no donor level, and the states that our DFT code repeated give none. VASP finds no acceptor level, and the states that our DFT code repeated give none."], "run_times": {"this_calculation": ["Our DFT code, HSE06 single point, 6 runs (1 k-point): from 1.7 min (71 atoms) to 5.0 min (71 atoms, spin-polarised, charged cell) on 16 vCPUs (AMD EPYC), summing to 16 min.", "pydefect, finite-size charge corrections, 4 runs: 2 to 3 s each on 4 vCPUs (AMD EPYC), summing to 11 s.", "Our DFT code, r²SCAN single point with band energies (10 atoms, 100 k-points, bands at 26 k-points): 17 s on 4 vCPUs (AMD EPYC).", "Together these used 4.4 vCPU-hours."]}}], "notes_on_the_results": {"notes": ["VASP then ran HSE06 on five of the defect's structures and on the perfect cell, with the atoms held. Those are the states that were stable in r²SCAN or might become so, and the hybrid hasn't tested any other charge. The valence-band top is the perfect cell's highest level, moved by r²SCAN's step from its k-point to the true top, and the gap of 2.5 eV is HSE06's by our DFT code.", "The defect is neutral at every Fermi level, with no level found in the gap. No positive state was found to be stable in the gap (though the crossing (+1/0) lies only 0.15 eV inside the valence band). No negative state was found to be stable in the gap (though the crossing (0/−2) lies only 0.19 eV inside the conduction band).", "Counting from the valence-band top, the study from r²SCAN's energies, in the same gap, has no level in the gap.", "At a charge of 0, it has 1 S at 2.03 Å and 2 Zn at 2.30 Å, and one S atom has moved 1.0 Å away from it.", "HSE06 often makes so wide a gap too narrow, by a few tenths of an eV or, in the widest, by over 2 eV, so levels may lie further from one edge or both than is given, and one just inside the true gap may be missed."]}, "run_times": {"this_property": ["Our DFT code, r²SCAN single point (10 atoms, 49 k-points): 9 s on 4 vCPUs (AMD EPYC).", "Our DFT code, HSE06 single point (10 atoms, 49 k-points): 25 s on 16 vCPUs (AMD EPYC).", "Our DFT code, r²SCAN single point with band energies (10 atoms, 100 k-points, bands at 4 k-points): 13 s on 4 vCPUs (AMD EPYC).", "Our DFT code, r²SCAN DFPT Γ-point phonons, permittivity and Born charges with their ground state (10 atoms, 100 k-points, further k-points of its own for the field's response): 76 s on 16 vCPUs (AMD EPYC).", "pydefect, finite-size charge corrections, 25 runs: 2 to 7 s each on 4 vCPUs (AMD EPYC), summing to 69 s.", "Its runs, timed or not, include those on the perfect crystal, and the semilocal search for the defect's structures."]}}